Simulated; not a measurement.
{"formula": "CsV2OS2", "space_group": "P4/mmm", "property": "surface energy and work function", "of": {"face": "(1 0 2)", "termination": "half a plane of V, with S at 1.14 Å beneath it as cut"}, "method": {"name": "r²SCAN on a slab", "program": "dft", "known_error": "In our r²SCAN tests on four faces of Fe and Ni, work functions were 0.25 to 1.0 eV too low, and Fe's mean surface energy matched measurement; other magnets' are untested."}, "notes": ["The slab was started in the crystal's magnetic order, and no other was tried at the face.", "The surface stress is rough: in our test on one face of a metal, it went from 0.8 to 1.9 N/m with the mesh and the thickness.", "The moments are sizes, for each element's outermost atoms, however deep those lie. Each is within a sphere whose radius is about 0.4 of its atom's shortest bond, so a change in that bond at the face changes the value by that alone.", "The cut leaves half of one plane on each side, and a face that ends in a whole plane can have very different values.", "The slab is bare and stoichiometric. A learned potential (PET-OMat) chose its cut and starting positions, from which r²SCAN relaxed it. A reconstruction may have been missed, and no other thickness was tried.", "The remaining notes are on the crystal's structure and ground state.", "Without a U, r²SCAN can turn an insulating sulfide or selenide with moments into a metal, as r²SCAN did GaV₄S₈ in our tests, though most such metals had no gap in HSE06 either.", "r²SCAN can give a metal moments that are too large, or that the real one lacks, and can choose the wrong order.", "r²SCAN's large moments on V made several metals' volumes over 5% too large in our tests."], "structure": {"cell": {"a": 3.968, "c": 7.579}, "sites": [["Cs", "1a", 0, 0, 0], ["V", "2e", 0, 0.5, 0.5], ["O", "1b", 0, 0, 0.5], ["S", "2h", 0.5, 0.5, 0.2911]], "relaxed_in": "r²SCAN", "starting_structure": "a calculated one from the Materials Project", "slab": {"atoms": 96, "thickness_A": 11.0, "surface_cell": {"a": 7.94, "b": 21.95, "gamma": 90.0}}}, "values": {"surface_energy_J_per_m2": 0.8, "work_function_eV": 3.13, "tensile_surface_stress_averaged_over_directions_N_per_m": 0.0, "outer_atoms_move_out_from_slab_middle_A": {"V": -0.6}, "moment_within_spheres_of_topmost_atoms_μB": {"V": 1.37}, "their_moment_within_spheres_in_the_crystal_μB": {"V": 1.61}}, "ground_state": {"method": "r²SCAN", "program": "dft", "energy_above_hull_meV_per_atom": 0, "magnetic_order": "antiferromagnetic"}, "notes_on_the_results": {"notes": ["The cut breaks 9.2 Cs–S (3.57 Å), 9.2 V–S (2.54 Å), 4.6 Cs–O (3.79 Å), 4.6 V–V (2.81 Å) and 2.3 V–O (1.98 Å) bonds per nm², for the two new faces together."]}, "run_times": {"this_property": ["The learned potential PET-OMat, first guess at the structure, which DFT may not use (12 atoms): 9 s on 4 vCPUs (Intel Xeon).", "The learned potential PET-OMat, screening and relaxations of candidate slabs, 3 runs (at most 96 atoms): from 68 s (1 face) to 3.8 min (12 faces) on 16 vCPUs, summing to 6.3 min.", "r²SCAN relaxation in a fixed cell, 4 runs (spin-polarised, cell with vacuum): from 26 s (24 atoms, 49 k-points, 4 steps) to 6.3 min (96 atoms, 10 k-points, 6 steps) on 16 vCPUs (AMD EPYC), summing to 11 min.", "r²SCAN single point, 7 runs (spin-polarised): from 32 s (24 atoms, 100 k-points, cell with vacuum) to 5.4 min (96 atoms, 21 k-points, cell with vacuum) on 16 vCPUs (AMD EPYC), summing to 12 min.", "Together these used 7.8 vCPU-hours.", "These runs were for 4 cuts of its faces together."]}}